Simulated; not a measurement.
{"formula": "Mg2Pt9Zn", "space_group": "P4/mmm", "property": "orbital make-up of the electronic states", "method": {"name": "r²SCAN, with Löwdin's projections of the states", "program": "our DFT code", "known_error": "In our tests on 61 crystals, our DFT code and VASP agreed within 0.05 eV on a centre and 1 point on a share nine times in ten, but another choice of orbitals often changes a share by 10 to 60% of itself, and typically moves a centre by 0.1 eV, or by 0.3 for an early metal's d and 0.7 for a metal's p."}, "notes": ["Our DFT code projects the states on free atoms' orbitals, made orthogonal by Löwdin's method, and our own script averages over energy, so counts and shares are approximate.", "A shell's centre is the mean energy of the middle 80% of its filled states, over all its element's atoms, and its marks are the means around their 10% and 90% points. Its count includes its share of the bonds, so a formally empty shell has one too.", "In our tests against measurement (in arXiv:1505.05245 and arXiv:2007.11150), r²SCAN put the d states of Zn and Cd 1.6 to 3.2 eV too high.", "Energies are from the Fermi level, and states are counted down to −12 eV, or −17 for Zn 3d. A shell may have gaps between its marks, so its centre is a mean and needn't be a level. Weight in a distant band can pull a mark far out, and the centre too.", "Densities of states are of both spins, and are converged to about 5%, except beside narrow peaks and in dips. Those at the Fermi level are averaged over about 0.1 eV, so beside a steep edge they take in its tail.", "The rest of the states lies in shells that aren't named, such as most elements' outer s, or in no orbital, as between the atoms. Most metals' empty p shells aren't projected on, so their neighbours' counts and shares take in part of that weight.", "These states are calculated without spin–orbit coupling, which would split Pt 5d."], "structure": {"cell": {"a": 3.918, "c": 11.749}, "sites": [["Mg", "2g", 0, 0, 0.3314], ["Pt", "1c", 0.5, 0.5, 0], ["Pt", "2e", 0, 0.5, 0.5], ["Pt", "2h", 0.5, 0.5, 0.3325], ["Pt", "4i", 0, 0.5, 0.164], ["Zn", "1a", 0, 0, 0]], "relaxed_in": "r²SCAN", "starting_structure": "a calculated one from the Alexandria database"}, "values": {"filled_shells": {"Pt 5d": {"electrons_per_atom": 9.1, "centre_eV": -3.34, "lower_mark_eV": -5.7, "upper_mark_eV": -1.1}, "Zn 3d": {"electrons_per_atom": 10.0, "centre_eV": -7.15, "lower_mark_eV": -7.5, "upper_mark_eV": -5.8}}, "states_at_the_fermi_level_per_eV_per_atom": 0.92, "mean_states_per_eV_per_atom_in_ranges_from_the_fermi_level": {"−1.5 to 0 eV": 0.87, "−0.3 to 0 eV": 0.79, "0 to 0.3 eV": 0.83, "0 to 1.5 eV": 0.35}, "shares_at_the_fermi_level_percent": {"Pt 5d": 74, "the rest": 26}, "states_at_the_fermi_level_per_eV_per_atom_of_its_element": {"Pt 5d": 0.91, "Zn 3d": 0.023}}, "ground_state": {"method": "r²SCAN", "program": "our DFT code", "energy_above_hull_meV_per_atom": 0, "magnetic_order": "none"}, "notes_on_the_results": {"notes": ["Within 1.5 eV of the Fermi level the density of states, per eV and atom and averaged over about 0.1 eV, is highest (1.70) at the lower end of that range. Within 1.5 eV of the Fermi level it is lowest (0.091) at the upper end of that range."]}, "run_times": {"this_property": ["Our DFT code, r²SCAN single point with density of states (12 atoms, 243 k-points, 1,734-point k-mesh for the density of states): 21 s on 16 vCPUs (AMD EPYC)."]}}